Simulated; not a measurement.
{"formula": "CaBi2", "space_group": "Cmcm", "property": "surface energy and work function", "of": {"face": "(0 2 1)", "termination": "Bi, with Bi at 0.58 Å and Ca at 1.31 Å beneath it as cut"}, "method": {"name": "r²SCAN+rVV10 on a slab", "program": "dft", "known_error": "In our r²SCAN tests, work functions were 0.2 eV too low on average and up to 0.7 (37 faces of 16 crystals), and five elements' mean surface energies within 21% of measurement; compounds' are untested."}, "notes": ["The surface stress is rough: in our test on one face of a metal, it went from 0.8 to 1.9 N/m with the mesh and the thickness.", "The cut breaks 13.1 Ca–Bi (3.33 to 3.53 Å) and 6.5 Bi–Bi (3.15 to 3.28 Å) bonds per nm², for the two new faces together.", "The slab is bare and stoichiometric. A learned potential (PET-OMat) chose its cut and starting positions, from which r²SCAN+rVV10 relaxed it. A reconstruction may have been missed, and no other thickness was tried.", "The values leave out spin–orbit coupling."], "values": {"surface_energy_J_per_m2": 0.59, "work_function_eV": 4.19, "tensile_surface_stress_averaged_over_directions_N_per_m": 1.0, "outer_atoms_move_out_from_slab_middle_A": {"Bi": -0.06}}, "structure": {"cell": {"a": 4.734, "b": 17.195, "c": 4.503}, "sites": [["Ca", "4c", 0, 0.1003, 0.25], ["Bi", "4c", 0, 0.4359, 0.25], ["Bi", "4c", 0, 0.7418, 0.25]], "relaxed_in": "r²SCAN+rVV10", "starting_structure": "a measured one from the Crystallography Open Database", "slab": {"atoms": 24, "thickness_A": 16.0, "surface_cell": {"a": 4.73, "b": 9.99, "gamma": 76.3}}}, "ground_state": {"method": "r²SCAN+rVV10", "program": "dft", "energy_above_hull_meV_per_atom": 0, "magnetic_order": "none"}, "notes_on_the_results": {"notes": ["The remaining notes are on the crystal's structure and ground state.", "An estimate puts this formula's other structure higher. It rests on a stored DFT result in the DFT code's r²SCAN, shifted by a fit to the scale of the DFT code's r²SCAN+rVV10. Only the shift depends on a structure that a learned potential relaxed."]}, "run_times": {"this_property": ["The learned potential PET-OMat, first guess at the structure, which DFT may not use (6 atoms): 9 s on 4 vCPUs (Intel Xeon).", "The learned potential PET-OMat, screening and relaxations of candidate slabs, 4 runs (at most 112 atoms): from 30 s (1 face) to 2.6 min (13 faces) on 16 vCPUs, summing to 4.3 min.", "r²SCAN+rVV10 relaxation in a fixed cell, 3 runs (cell with vacuum): from 37 s (18 atoms, 40 k-points, 7 steps) to 79 s (24 atoms, 32 k-points, 7 steps) on 16 vCPUs (AMD EPYC), summing to 2.8 min.", "r²SCAN+rVV10 single point, 6 runs: from 18 s (6 atoms, 1,152 k-points) to 71 s (24 atoms, 72 k-points, cell with vacuum) on 16 vCPUs (AMD EPYC), summing to 3.4 min.", "Together these used 2.8 vCPU-hours.", "These runs were for 3 cuts of its faces together."]}}